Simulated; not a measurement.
{"reaction": "InCl2(StBu) → InCl2 + StBu", "what": "Loss of StBu from (tert-butanethiolato)dichloroindium as a radical, in the gas", "ligands": {"StBu": "tert-butanethiolato"}, "about": "Each species is calculated as one uncharged molecule in vacuum, in its lowest form found, whatever its form in a real solid, liquid or vapour. Molecules are chosen to fill series, and some have never been made.", "series": ["Loss of StBu from MCl2(StBu) as a radical, in the gas", "Loss of X from InCl2X as a radical, in the gas"], "method": {"program": "The DFT code, in Gaussian basis sets, with all electrons and scalar relativity (X2C).", "structures": "Shapes, conformers and spins were searched with the learned potential OrbMol-v2. The lowest few of each spin were then relaxed in PBE0-D3(BJ), which also gave the harmonic vibrations. That used x2c-TZVPPall on C and H, and the energies' basis on other atoms.", "energies": "Single points on those structures, each with a search for lower electronic states, in x2c-TZVPPall (quadruple zeta from K on) with added diffuse functions, and with no counterpoise correction. Open shells are unrestricted, and so is a singlet where that lowers it. Each species has the spin that is lowest in ωB97M-V, which is the main method. ωB97M(2) is a double hybrid.", "CCSD(T)": "On restricted Hartree–Fock orbitals, in x2c-TZVPPall, plus MP2's change on going to x2c-QZVPPall with added diffuse functions. Hf to Hg instead have cc-pwCVTZ-PP and cc-pwCVQZ-PP, with core potentials. The valence is correlated, with any shells just under it, and the rest is frozen. It isn't extrapolated to a complete basis.", "thermal_terms": "An ideal gas at 1 bar, of rigid rotors with PBE0-D3(BJ)'s unscaled harmonic vibrations. The entropy of modes under about 100 cm⁻¹ is damped by Grimme's formula. Only one conformer counts, so entropies and free energies of floppy molecules are rough. All the methods share these terms, and the spin–orbit shift.", "charges_and_bond_orders": "Intrinsic charges and spin populations come from the DFT code's own form of intrinsic atomic orbitals, and bond orders are Wiberg–Mayer indices in similar orbitals.", "spin_orbit_coupling": "Its shift is that of self-consistent two-component PBE0, in a triple-zeta basis with spin–orbit core potentials on heavy atoms. A light degenerate radical has its first-order lowering instead, and a free F, Cl or Br atom has its hydride's shift plus that lowering (an atom's from the DFT code's built-in PBE atom)."}, "check_against_measurements": "This reaction counts as unchecked, as the check had too few cases like it. On 36 measured main-group bond enthalpies (nearly all to H, halogens or alkyls, and none of them to Ga or In), ωB97M-V is off by a mean of 10 kJ/mol (3.1%), and passes the marks that were set beforehand.", "check_of_the_search": "Of 139 random reactions that were searched again, with 2.5 times the effort and other random starts, 0 of 263 species and 2 of 32 saddles came out over 4 kJ/mol lower. The largest fall in a barrier was 41 kJ/mol (13%). The reaction enthalpies moved by a mean of 0.1 kJ/mol (0.04%). That leaves out 1 whose repeat hadn't ended.", "products_less_reactants": {"enthalpy_at_298_K_kJ_per_mol": {"ωB97M-V": 284.2, "PBE0-D3(BJ)": 275.3, "r²SCAN-D4": 269.0, "ωB97M(2)": 287.0, "CCSD(T)": 283.9}, "agreement": "The 5 values agree on its sign. They span 18 kJ/mol, or 6% of ωB97M-V's.", "its_parts_kJ_per_mol": {"ωB97M-V electronic energy": 293.2, "spin–orbit shift": -2.0, "PBE0-D3(BJ) zero-point energy": -7.3, "heating to 298 K": 0.2}, "PBE0-D3(BJ)_entropy_at_298_K_J_per_mol_K": 182, "ωB97M-V_Gibbs_energy_at_1_bar_kJ_per_mol": {"298 K": 230, "500 K": 190, "700 K": 150}, "D3(BJ)_dispersion's_part_of_PBE0's_value_kJ_per_mol": 15.4}, "the_broken_bond_in_PBE0-D3(BJ)": {"ligand": "StBu", "distances_Å": {"In–S": 2.347}, "bond_order": 1.08, "relaxed_force_constant_N_per_m": 202, "ligand's_intrinsic_charge_e": -0.13, "ligand's_Bader_charge_e": -0.31, "electronic_energy_to_part_the_unrelaxed_fragments_kJ_per_mol": 287, "their_relaxation_afterwards_kJ_per_mol": {"the rest": -2, "the ligand": -2}}, "ceilings_on_the_rate": {"method": "A rough ceiling, as no path was searched: the equilibrium constant, times the rate at which the two products would rejoin if every collision of hard spheres 5 Å across did so, and at most kT/h. A barrier to rejoining, a change of spin or the need to line up makes the real rate lower, perhaps by powers of ten. It's the forward rate alone, in the high-pressure limit, so a small molecule at a reactor's pressure can be far slower, and a surface far faster. The rates aren't checked against measurements, and an error of 10 kJ/mol changes one 8-fold at 300 °C. The methods share their entropies, whose error can be tenfold too, and isn't in the spread.", "200 °C": {"log10_of_the_rate_per_s": {"ωB97M-V": -11.9, "PBE0-D3(BJ)": -10.9, "r²SCAN-D4": -10.2, "ωB97M(2)": -12.2, "CCSD(T)": -11.8}, "spread_across_methods_in_powers_of_ten": 2.0, "in_ωB97M-V": {"set_by": "the products' parting", "ΔH_kJ_per_mol": 282, "log10_of_the_prefactor_of_exp(−ΔH/RT)_per_s": 19.3}}, "300 °C": {"log10_of_the_rate_per_s": {"ωB97M-V": -6.3, "PBE0-D3(BJ)": -5.5, "r²SCAN-D4": -4.9, "ωB97M(2)": -6.6, "CCSD(T)": -6.3}, "spread_across_methods_in_powers_of_ten": 1.6, "in_ωB97M-V": {"set_by": "the products' parting", "ΔH_kJ_per_mol": 281, "log10_of_the_prefactor_of_exp(−ΔH/RT)_per_s": 19.3}}, "400 °C": {"log10_of_the_rate_per_s": {"ωB97M-V": -2.4, "PBE0-D3(BJ)": -1.8, "r²SCAN-D4": -1.3, "ωB97M(2)": -2.7, "CCSD(T)": -2.4}, "spread_across_methods_in_powers_of_ten": 1.4, "in_ωB97M-V": {"set_by": "the products' parting", "ΔH_kJ_per_mol": 280, "log10_of_the_prefactor_of_exp(−ΔH/RT)_per_s": 19.3}}}, "species": [{"species": "InCl2(StBu)", "name": "(tert-butanethiolato)dichloroindium", "formula": "C4H9Cl2InS", "spin": "singlet", "starts_relaxed": {"by the learned potential": 32, "by DFT, until clearly higher": 1}, "in_PBE0-D3(BJ)": {"bonds_to_the_centre": [{"ligand": "Cl", "count": 2, "distances_Å": {"In–Cl": 2.313}, "bond_order": 0.91, "relaxed_force_constant_N_per_m": 216, "ligand's_intrinsic_charge_e": -0.36}, {"ligand": "StBu", "count": 1, "distances_Å": {"In–S": 2.347}, "bond_order": 1.08, "relaxed_force_constant_N_per_m": 202, "ligand's_intrinsic_charge_e": -0.13}], "angles_degrees": {"Cl–In–Cl": [113], "Cl–In–S": [120, 126]}, "centre's_charge_e": {"intrinsic": 0.87, "Bader": 1.47}, "dipole_moment_D": 3.84, "highest_filled_level_eV": -7.55, "orbital_gap_eV": 5.37, "zero_point_energy_kJ_per_mol": 330.5, "entropy_at_298_K_J_per_mol_K": 460, "strongest_harmonic_infrared_bands_[cm⁻¹,km/mol]": [[373, 69], [1183, 72], [1397, 31], [3049, 28], [3139, 30]], "atoms_Å": "In 0.000 0.000 0.000; Cl -0.882 2.081 0.490; Cl 0.723 -1.164 1.876; C 0.919 -2.901 -3.572; C 0.869 -2.446 -2.117; C 2.273 -2.363 -1.542; C -0.005 -3.383 -1.300; S 0.102 -0.756 -2.219; H 1.361 -3.900 -3.618; H 1.529 -2.230 -4.178; H -0.080 -2.950 -4.007; H 2.888 -1.661 -2.106; H 2.745 -3.348 -1.590; H 2.261 -2.057 -0.494; H 0.409 -4.395 -1.342; H -1.022 -3.412 -1.690; H -0.038 -3.087 -0.250"}}, {"species": "InCl2", "name": "indium dichloride", "formula": "Cl2In", "spin": "doublet", "⟨S²⟩_in_ωB97M-V": 0.755, "starts_relaxed": {"by the learned potential": 8, "by DFT, until clearly higher": 3}, "in_PBE0-D3(BJ)": {"bonds_to_the_centre": [{"ligand": "Cl", "count": 2, "distances_Å": {"In–Cl": 2.352}, "bond_order": 0.95, "relaxed_force_constant_N_per_m": 178, "ligand's_intrinsic_charge_e": -0.36}], "angles_degrees": {"Cl–In–Cl": [119]}, "centre's_charge_e": {"intrinsic": 0.72, "Bader": 1.12}, "centre's_intrinsic_spin_population": 0.67, "dipole_moment_D": 2.57, "highest_filled_level_eV": -7.11, "orbital_gap_eV": 2.65, "zero_point_energy_kJ_per_mol": 4.5, "entropy_at_298_K_J_per_mol_K": 312, "strongest_harmonic_infrared_bands_[cm⁻¹,km/mol]": [[320, 19], [349, 82]], "atoms_Å": "In 0.000 0.000 0.000; Cl -2.211 -0.617 0.513; Cl 1.285 -1.389 -1.397"}}, {"species": "StBu", "name": "tert-butanethiyl radical", "formula": "C4H9S", "smiles": "CC(C)(C)[S]", "spin": "doublet", "⟨S²⟩_in_ωB97M-V": 0.753}], "run_times": ["search over shapes, conformers and spins, with the learned potential OrbMol-v2, 3 runs (3 to 17 atoms): 12 to 101 s each on 4 vCPUs (AMD EPYC).", "PBE0-D3(BJ) relaxations and vibrations, in the DFT code (17 atoms): 222 s on 8 vCPUs (AMD EPYC).", "single points in four functionals, with PBE0's charges and bond orders, in the DFT code (17 atoms): 176 s on 8 vCPUs (AMD EPYC).", "PBE0-D3(BJ) relaxations and vibrations, in the DFT code, 2 runs (3 to 14 atoms): 102 to 130 s each on 4 vCPUs (AMD EPYC).", "single points in four functionals, with PBE0's charges and bond orders, in the DFT code, 2 runs (3 to 14 atoms): 43 to 138 s each on 4 vCPUs (AMD EPYC).", "PBE0 single points without and with spin–orbit coupling, in the DFT code (17 atoms): 22 s on 8 vCPUs (AMD EPYC).", "CCSD(T) in a triple-zeta basis, and MP2 in a quadruple-zeta one, in the DFT code (17 atoms): 338 s on 32 vCPUs (Intel Xeon).", "PBE0 single points without and with spin–orbit coupling, in the DFT code, 2 runs (3 to 14 atoms): 23 to 82 s each on 4 vCPUs (AMD EPYC).", "CCSD(T) in a triple-zeta basis, and MP2 in a quadruple-zeta one, in the DFT code (3 atoms): 14 s on 8 vCPUs (AMD EPYC).", "CCSD(T) in a triple-zeta basis, and MP2 in a quadruple-zeta one, in the DFT code (14 atoms): 287 s on 16 vCPUs (AMD EPYC).", "PBE0-D3(BJ) single points of the two unrelaxed fragments, in the DFT code (14 atoms): 15 s on 4 vCPUs (AMD EPYC)."]}